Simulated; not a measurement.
{"material": "amorphous Zn₁O₀.₈₆N₀.₁ on Si", "family": "amorphous insulators on silicon, germanium and other cubic channels", "design": {"channel": "Si", "host": "Zn", "guest": null, "share": 0.5, "nitrogen": 0.1}, "what": "one periodic stack of amorphous Zn₁O₀.₈₆N₀.₁ and Si(001), with two interfaces", "formula": "Zn82N10O83Si88", "method": "A stack is periodic, with two abrupt interfaces on Si(001), and has no native oxide, interlayer, hydrogen or fixed charge. The insulator has just enough extra anions to take the electrons of the faces' cut bonds. The insulator was melted and quenched between the faces by the learned potential PET-MAD, with every mass set to 25 u, under restraints that keep the channel whole, its back bonds free of anions, the anions apart and the film unpolarised. Then r²SCAN relaxed it for up to about eight steps at one k-point, with the channel's inner planes held, and lined up the two sides by the potentials at their atoms. The insulator's edges are medians over 6 cells of the glass alone, which PET-MAD quenched and r²SCAN relaxed. They are from PBE0 with 1/ε∞ of exact exchange, in one snapshot of PET-MAD's zero-point and 300 K vibrations. The channel's edges are HSE06's at r²SCAN's lattice, with the valence edge raised as spin–orbit coupling raises r²SCAN's. The code is our DFT code, but for the channel's lattice and spin–orbit shift and the glass's ε∞, which are VASP's.", "check_against_measurements": {"summary": "This method failed its check, against internal photoemission from one group on 12 channels and photoemission from seven groups on silicon. Between channels, a change in the insulator's conduction edge over the channel's valence edge was 0.68 eV off (root mean square), where 0.5 was allowed and predicting no change gives 0.70. A change of insulator was 0.69 eV off for electrons, against 0.64, and 0.87 for holes, against 0.92. Without silica, both were about twice as far off as predicting no change. Against internal photoemission, the conduction edges of insulators other than silica lay 0.5 eV too low on silicon, on average, and 0.5 eV too high on germanium. Barriers for holes were 0.7 eV too high on average, and Al₂O₃'s and HfO₂'s on silicon 0.9 to 2.3 eV too high. Nine of the alloy channels weren't compared, SiGe among them. The channel's gap, which the barrier for electrons subtracts, is unchecked, as are the density, the permittivity and the bonds.", "properties": {}}, "caveats": ["The potential feels no long-range field, and it sets where the ions near the interface end up, and so the interface's dipole. Melting eight pairs again in r²SCAN moved their mean barriers by up to 0.7 eV, and the standard errors leave that out.", "A stack has a gap if r²SCAN gives it over 0.3 eV at its one k-point. The others are averaged in, and the mean is unsound if they are the majority.", "By our own rule, a cell is partly crystallised if its cations' strongest Bragg peak is over half a perfect crystal's. Glassy ones have 0.15 to 0.4 of it, and some lie between.", "The hybrid's gaps of these glasses can miss those of real films by about 2 eV either way. Silica's is 9.9 eV against a measured 8.9 (Afanas'ev and Stesmans, 2000)."], "this_stack": {"electron_barrier_ev": null, "hole_barrier_ev": null, "r2scan_gap_at_one_k_point_ev": 0.051}, "mean_of_all_stacks": {"electron_barrier_ev": null, "hole_barrier_ev": null, "percent_with_a_gap": 10.0}, "partly_crystallised": false, "strongest_bragg_peak_of_the_cations": 0.198, "mean_atom_of_the_channel_faces": {"bonds_to_insulator_anions": 2.0, "bonds_to_insulator_cations": 0.125, "bonds_along_the_face": 0.0, "share_with_under_four_bonds": 0.0}, "largest_force_left_ev_angstrom": 0.037, "quench_ps": 15.3, "structure_from_learned_potential": {"lattice_angstrom": [[10.88, 0.0, 0.0], [0.0, 10.88, 0.0], [0.0, 0.0, 34.731]], "sites_fractional": [["Si", 0.988, 0.9804, 0.39], ["Si", 0.2806, 0.2733, 0.3947], ["Si", 0.0366, 0.5191, 0.3953], ["Si", 0.2417, 0.7214, 0.3891], ["Si", 0.5324, 0.0106, 0.3959], ["Si", 0.7405, 0.221, 0.3961], ["Si", 0.4863, 0.4814, 0.3919], ["Si", 0.7764, 0.7753, 0.395], ["Si", 0.134, 0.375, 0.3539], ["Si", 0.3817, 0.12, 0.3571], ["Si", 0.133, 0.8716, 0.3528], ["Si", 0.3768, 0.6136, 0.3495], ["Si", 0.6334, 0.3697, 0.3561], ["Si", 0.8772, 0.1228, 0.3523], ["Si", 0.629, 0.8711, 0.3533], ["Si", 0.8788, 0.62, 0.3575], ["Si", 0.0023, 0.2519, 0.3147], ["Si", 0.2537, 0.0028, 0.3149], ["Si", 0.9994, 0.748, 0.315], ["Si", 0.2485, 0.4962, 0.3115], ["Si", 0.5027, 0.2486, 0.3156], ["Si", 0.7498, 0.9995, 0.3132], ["Si", 0.5006, 0.7491, 0.3138], ["Si", 0.7518, 0.5, 0.316], ["Si", 0.125, 0.125, 0.2741], ["Si", 0.375, 0.375, 0.2741], ["Si", 0.125, 0.625, 0.2741], ["Si", 0.375, 0.875, 0.2741], ["Si", 0.625, 0.125, 0.2741], ["Si", 0.875, 0.375, 0.2741], ["Si", 0.625, 0.625, 0.2741], ["Si", 0.875, 0.875, 0.2741], ["Si", 0.0, 0.0, 0.2349], ["Si", 0.25, 0.25, 0.2349], ["Si", 0.0, 0.5, 0.2349], ["Si", 0.25, 0.75, 0.2349], ["Si", 0.5, 0.0, 0.2349], ["Si", 0.75, 0.25, 0.2349], ["Si", 0.5, 0.5, 0.2349], ["Si", 0.75, 0.75, 0.2349], ["Si", 0.125, 0.375, 0.1958], ["Si", 0.375, 0.125, 0.1958], ["Si", 0.125, 0.875, 0.1958], ["Si", 0.375, 0.625, 0.1958], ["Si", 0.625, 0.375, 0.1958], ["Si", 0.875, 0.125, 0.1958], ["Si", 0.625, 0.875, 0.1958], ["Si", 0.875, 0.625, 0.1958], ["Si", 0.0, 0.25, 0.1566], ["Si", 0.25, 0.0, 0.1566], ["Si", 0.0, 0.75, 0.1566], ["Si", 0.25, 0.5, 0.1566], ["Si", 0.5, 0.25, 0.1566], ["Si", 0.75, 0.0, 0.1566], ["Si", 0.5, 0.75, 0.1566], ["Si", 0.75, 0.5, 0.1566], ["Si", 0.125, 0.125, 0.1175], ["Si", 0.375, 0.375, 0.1175], ["Si", 0.125, 0.625, 0.1175], ["Si", 0.375, 0.875, 0.1175], ["Si", 0.625, 0.125, 0.1175], ["Si", 0.875, 0.375, 0.1175], ["Si", 0.625, 0.625, 0.1175], ["Si", 0.875, 0.875, 0.1175], ["Si", 0.9986, 0.0007, 0.0756], ["Si", 0.2495, 0.2519, 0.0788], ["Si", 0.9973, 0.4976, 0.077], ["Si", 0.2518, 0.7497, 0.0775], ["Si", 0.4993, 0.9981, 0.079], ["Si", 0.7565, 0.246, 0.0756], ["Si", 0.5042, 0.4923, 0.0776], ["Si", 0.7534, 0.7461, 0.0786], ["Si", 0.1236, 0.3701, 0.0382], ["Si", 0.3767, 0.1285, 0.0412], ["Si", 0.1274, 0.8749, 0.0372], ["Si", 0.3754, 0.6159, 0.0399], ["Si", 0.6302, 0.3686, 0.0364], ["Si", 0.8771, 0.1228, 0.0311], ["Si", 0.6236, 0.868, 0.0412], ["Si", 0.8692, 0.6194, 0.037], ["Si", 0.0395, 0.227, 0.9926], ["Si", 0.2475, 0.0181, 0.0003], ["Si", 0.009, 0.7341, 0.0001], ["Si", 0.2227, 0.5216, 0.0013], ["Si", 0.514, 0.2284, 0.9986], ["Si", 0.7139, 0.0086, 0.998], ["Si", 0.5221, 0.7182, 0.0026], ["Si", 0.7319, 0.5093, 0.9935], ["O", 0.4516, 0.8979, 0.8973], ["O", 0.7211, 0.7548, 0.4386], ["Zn", 0.106, 0.5411, 0.5342], ["O", 0.9119, 0.2261, 0.6487], ["Zn", 0.9808, 0.2838, 0.5413], ["Zn", 0.7108, 0.5172, 0.7199], ["O", 0.2892, 0.3677, 0.8877], ["Zn", 0.8048, 0.0791, 0.859], ["Zn", 0.8085, 0.8223, 0.4875], ["Zn", 0.8201, 0.0592, 0.6374], ["O", 0.1028, 0.7705, 0.6873], ["O", 0.8596, 0.1584, 0.8039], ["O", 0.4801, 0.9535, 0.5585], ["Zn", 0.7236, 0.7757, 0.7613], ["Zn", 0.0846, 0.1967, 0.6342], ["O", 0.7728, 0.0131, 0.4896], ["Zn", 0.3726, 0.2281, 0.6459], ["Zn", 0.7413, 0.2554, 0.7706], ["O", 0.2833, 0.4139, 0.7552], ["Zn", 0.1878, 0.3063, 0.7893], ["O", 0.3299, 0.713, 0.7542], ["Zn", 0.2252, 0.7134, 0.5793], ["Zn", 0.4109, 0.7233, 0.912], ["O", 0.9873, 0.8275, 0.485], ["N", 0.6226, 0.708, 0.8015], ["O", 0.2332, 0.7635, 0.9017], ["Zn", 0.97, 0.6617, 0.7106], ["Zn", 0.7177, 0.5344, 0.6305], ["O", 0.8707, 0.882, 0.7646], ["Zn", 0.1638, 0.6144, 0.6527], ["Zn", 0.5186, 0.9457, 0.9477], ["O", 0.3842, 0.3784, 0.4063], ["O", 0.0639, 0.552, 0.8988], ["Zn", 0.2125, 0.1241, 0.7254], ["Zn", 0.4839, 0.7834, 0.5399], ["Zn", 0.0189, 0.9299, 0.6888], ["O", 0.5387, 0.5557, 0.4289], ["Zn", 0.3968, 0.3277, 0.5019], ["O", 0.0351, 0.2042, 0.4924], ["O", 0.0963, 0.2665, 0.5837], ["Zn", 0.7937, 0.2829, 0.6034], ["O", 0.2945, 0.6095, 0.8273], ["O", 0.0961, 0.9386, 0.8063], ["O", 0.7847, 0.6845, 0.7133], ["Zn", 0.438, 0.451, 0.6592], ["O", 0.2544, 0.4306, 0.4991], ["O", 0.2866, 0.5244, 0.6814], ["O", 0.7407, 0.4172, 0.6742], ["Zn", 0.657, 0.5748, 0.9179], ["O", 0.8704, 0.2349, 0.8818], ["O", 0.0162, 0.3569, 0.7226], ["O", 0.0516, 0.3857, 0.81], ["N", 0.5181, 0.1988, 0.5015], ["Zn", 0.2255, 0.5779, 0.7761], ["O", 0.3377, 0.7724, 0.4208], ["O", 0.6843, 0.9618, 0.848], ["Zn", 0.0188, 0.1312, 0.9117], ["Zn", 0.1611, 0.6508, 0.8589], ["Zn", 0.1615, 0.0925, 0.4656], ["O", 0.4834, 0.5621, 0.904], ["Zn", 0.7598, 0.7838, 0.6654], ["O", 0.8217, 0.6867, 0.6224], ["Zn", 0.1397, 0.4004, 0.9221], ["Zn", 0.5207, 0.0479, 0.7721], ["O", 0.5275, 0.4311, 0.8263], ["O", 0.6075, 0.9363, 0.737], ["O", 0.0402, 0.0624, 0.7276], ["O", 0.5453, 0.5554, 0.6295], ["Zn", 0.8154, 0.5446, 0.5388], ["O", 0.5394, 0.5115, 0.7368], ["O", 0.0898, 0.0143, 0.6423], ["O", 0.7131, 0.9403, 0.9557], ["N", 0.4659, 0.7086, 0.491], ["O", 0.821, 0.4573, 0.5908], ["Zn", 0.2915, 0.1957, 0.8795], ["Zn", 0.8396, 0.862, 0.9258], ["Zn", 0.8034, 0.0561, 0.5418], ["Zn", 0.3926, 0.4928, 0.8555], ["Zn", 0.5113, 0.9864, 0.8536], ["N", 0.1306, 0.5693, 0.5931], ["N", 0.6358, 0.1171, 0.4106], ["Zn", 0.9007, 0.1187, 0.4638], ["Zn", 0.9182, 0.6409, 0.8883], ["N", 0.0215, 0.2768, 0.9458], ["Zn", 0.4821, 0.8964, 0.7033], ["Zn", 0.1315, 0.6777, 0.9371], ["Zn", 0.8644, 0.3455, 0.9291], ["Zn", 0.5633, 0.0159, 0.6106], ["O", 0.2225, 0.2344, 0.4362], ["Zn", 0.5064, 0.2649, 0.8251], ["Zn", 0.8568, 0.4102, 0.4656], ["O", 0.5577, 0.2198, 0.7723], ["O", 0.4832, 0.2965, 0.6865], ["O", 0.0069, 0.7421, 0.8477], ["Zn", 0.9574, 0.5739, 0.6099], ["Zn", 0.6177, 0.0994, 0.4661], ["Zn", 0.4122, 0.4172, 0.9318], ["O", 0.7604, 0.7201, 0.5338], ["Zn", 0.0733, 0.7067, 0.4579], ["Zn", 0.1212, 0.3525, 0.4687], ["O", 0.0013, 0.5484, 0.6668], ["Zn", 0.6231, 0.5321, 0.7934], ["O", 0.7609, 0.7138, 0.8939], ["O", 0.0436, 0.624, 0.7625], ["Zn", 0.3153, 0.9675, 0.5814], ["O", 0.858, 0.9666, 0.587], ["O", 0.4384, 0.1463, 0.8553], ["O", 0.3144, 0.9763, 0.7096], ["Zn", 0.7593, 0.8003, 0.5831], ["Zn", 0.9655, 0.0347, 0.7801], ["O", 0.9277, 0.9838, 0.8935], ["Zn", 0.2574, 0.0047, 0.6581], ["O", 0.3879, 0.0603, 0.6247], ["O", 0.7756, 0.4361, 0.7692], ["O", 0.6296, 0.8525, 0.625], ["Zn", 0.4584, 0.5048, 0.5806], ["O", 0.9654, 0.4519, 0.5179], ["Zn", 0.2584, 0.0021, 0.8026], ["Zn", 0.6568, 0.2513, 0.6792], ["Zn", 0.329, 0.5943, 0.4929], ["Zn", 0.1232, 0.8605, 0.5179], ["Zn", 0.9421, 0.2881, 0.8362], ["Zn", 0.4524, 0.7573, 0.7936], ["O", 0.1772, 0.6794, 0.5063], ["Zn", 0.1988, 0.4027, 0.5949], ["Zn", 0.2761, 0.9399, 0.9107], ["O", 0.0002, 0.4465, 0.4357], ["O", 0.5984, 0.1044, 0.9872], ["O", 0.2716, 0.9851, 0.4942], ["Zn", 0.4239, 0.0625, 0.5163], ["Zn", 0.9179, 0.3981, 0.6748], ["Zn", 0.7737, 0.9946, 0.7264], ["O", 0.3643, 0.3721, 0.6105], ["O", 0.4654, 0.2804, 0.9587], ["O", 0.7221, 0.4579, 0.4968], ["Zn", 0.4942, 0.7309, 0.6287], ["O", 0.1363, 0.1116, 0.9868], ["O", 0.4706, 0.7776, 0.9634], ["O", 0.8858, 0.8759, 0.4018], ["O", 0.5064, 0.4454, 0.5319], ["N", 0.1297, 0.6355, 0.4114], ["O", 0.67, 0.1556, 0.628], ["O", 0.4034, 0.6874, 0.5808], ["O", 0.966, 0.7802, 0.9566], ["O", 0.5037, 0.9425, 0.4381], ["O", 0.8428, 0.9386, 0.6771], ["Zn", 0.4166, 0.6151, 0.7142], ["N", 0.172, 0.8801, 0.5705], ["Zn", 0.6915, 0.7851, 0.8463], ["O", 0.1738, 0.0635, 0.8852], ["O", 0.7976, 0.2311, 0.5488], ["Zn", 0.5375, 0.7383, 0.4376], ["Zn", 0.5783, 0.5603, 0.4908], ["Zn", 0.2489, 0.8058, 0.7152], ["O", 0.4215, 0.9362, 0.8028], ["Zn", 0.9405, 0.1981, 0.7103], ["O", 0.0293, 0.0438, 0.4303], ["O", 0.6245, 0.6177, 0.9869], ["Zn", 0.9562, 0.4602, 0.7678], ["O", 0.2654, 0.4686, 0.9594], ["Zn", 0.1892, 0.39, 0.7058], ["Zn", 0.0302, 0.9382, 0.5947], ["O", 0.4143, 0.7598, 0.678], ["O", 0.765, 0.1738, 0.7194], ["Zn", 0.9978, 0.7748, 0.7916], ["Zn", 0.4557, 0.349, 0.7428], ["Zn", 0.3623, 0.8621, 0.4669], ["O", 0.2128, 0.2273, 0.6763], ["N", 0.7631, 0.4688, 0.9474], ["O", 0.8128, 0.2583, 0.4367], ["Zn", 0.6454, 0.31, 0.5233], ["N", 0.1205, 0.6309, 0.9894], ["O", 0.3281, 0.9843, 0.9625], ["Zn", 0.0542, 0.9158, 0.8611], ["O", 0.2655, 0.1588, 0.7769]]}, "structure_after_r2scan": {"lattice_angstrom": [[10.88, 0.0, 0.0], [0.0, 10.88, 0.0], [0.0, 0.0, 34.731]], "sites_fractional": [["Si", 0.9902, 0.9862, 0.3888], ["Si", 0.2847, 0.2751, 0.3948], ["Si", 0.0319, 0.512, 0.3942], ["Si", 0.2234, 0.7343, 0.3911], ["Si", 0.534, 0.0032, 0.3935], ["Si", 0.7356, 0.2197, 0.3963], ["Si", 0.487, 0.4877, 0.3928], ["Si", 0.7845, 0.7763, 0.3944], ["Si", 0.1369, 0.3736, 0.3534], ["Si", 0.3826, 0.119, 0.3569], ["Si", 0.1276, 0.8758, 0.3497], ["Si", 0.3762, 0.6279, 0.3536], ["Si", 0.6314, 0.3721, 0.3562], ["Si", 0.8769, 0.128, 0.352], ["Si", 0.6362, 0.8698, 0.3516], ["Si", 0.8786, 0.6178, 0.3565], ["Si", 0.0041, 0.2535, 0.3142], ["Si", 0.2549, 0.0043, 0.3141], ["Si", 0.9971, 0.747, 0.3142], ["Si", 0.2529, 0.5028, 0.3136], ["Si", 0.5024, 0.2489, 0.3159], ["Si", 0.7531, 0.0021, 0.313], ["Si", 0.5017, 0.7504, 0.314], ["Si", 0.7505, 0.4994, 0.3154], ["Si", 0.125, 0.125, 0.2741], ["Si", 0.375, 0.375, 0.2741], ["Si", 0.125, 0.625, 0.2741], ["Si", 0.375, 0.875, 0.2741], ["Si", 0.625, 0.125, 0.2741], ["Si", 0.875, 0.375, 0.2741], ["Si", 0.625, 0.625, 0.2741], ["Si", 0.875, 0.875, 0.2741], ["Si", 0.0, 0.0, 0.2349], ["Si", 0.25, 0.25, 0.2349], ["Si", 0.0, 0.5, 0.2349], ["Si", 0.25, 0.75, 0.2349], ["Si", 0.5, 0.0, 0.2349], ["Si", 0.75, 0.25, 0.2349], ["Si", 0.5, 0.5, 0.2349], ["Si", 0.75, 0.75, 0.2349], ["Si", 0.125, 0.375, 0.1958], ["Si", 0.375, 0.125, 0.1958], ["Si", 0.125, 0.875, 0.1958], ["Si", 0.375, 0.625, 0.1958], ["Si", 0.625, 0.375, 0.1958], ["Si", 0.875, 0.125, 0.1958], ["Si", 0.625, 0.875, 0.1958], ["Si", 0.875, 0.625, 0.1958], ["Si", 0.0, 0.25, 0.1566], ["Si", 0.25, 0.0, 0.1566], ["Si", 0.0, 0.75, 0.1566], ["Si", 0.25, 0.5, 0.1566], ["Si", 0.5, 0.25, 0.1566], ["Si", 0.75, 0.0, 0.1566], ["Si", 0.5, 0.75, 0.1566], ["Si", 0.75, 0.5, 0.1566], ["Si", 0.125, 0.125, 0.1175], ["Si", 0.375, 0.375, 0.1175], ["Si", 0.125, 0.625, 0.1175], ["Si", 0.375, 0.875, 0.1175], ["Si", 0.625, 0.125, 0.1175], ["Si", 0.875, 0.375, 0.1175], ["Si", 0.625, 0.625, 0.1175], ["Si", 0.875, 0.875, 0.1175], ["Si", 0.9952, 0.0044, 0.076], ["Si", 0.2444, 0.2568, 0.0792], ["Si", 0.9933, 0.5019, 0.0771], ["Si", 0.2483, 0.7529, 0.0777], ["Si", 0.4953, 0.0027, 0.0794], ["Si", 0.7524, 0.2498, 0.0758], ["Si", 0.5012, 0.4954, 0.0777], ["Si", 0.75, 0.7493, 0.079], ["Si", 0.1171, 0.3746, 0.0382], ["Si", 0.3725, 0.1349, 0.0419], ["Si", 0.1236, 0.8802, 0.0378], ["Si", 0.3704, 0.6185, 0.0402], ["Si", 0.6275, 0.3738, 0.036], ["Si", 0.8712, 0.1267, 0.0314], ["Si", 0.6192, 0.8724, 0.0423], ["Si", 0.8654, 0.6253, 0.0369], ["Si", 0.0291, 0.2325, 0.9932], ["Si", 0.2392, 0.0273, 0.0023], ["Si", 0.0046, 0.7421, 0.0008], ["Si", 0.2156, 0.5268, 0.0019], ["Si", 0.509, 0.2339, 0.9992], ["Si", 0.7079, 0.0119, 0.999], ["Si", 0.5167, 0.7244, 0.0045], ["Si", 0.7272, 0.5181, 0.994], ["O", 0.4411, 0.9077, 0.9012], ["O", 0.7381, 0.7524, 0.4388], ["Zn", 0.0988, 0.5521, 0.5341], ["O", 0.9062, 0.2263, 0.648], ["Zn", 0.9815, 0.2871, 0.5403], ["Zn", 0.6985, 0.5119, 0.7206], ["O", 0.2765, 0.3699, 0.889], ["Zn", 0.7858, 0.0792, 0.8544], ["Zn", 0.8178, 0.8282, 0.4882], ["Zn", 0.8125, 0.0587, 0.637], ["O", 0.0938, 0.7672, 0.687], ["O", 0.8506, 0.1535, 0.8031], ["O", 0.4827, 0.9607, 0.5563], ["Zn", 0.708, 0.7689, 0.7612], ["Zn", 0.0788, 0.1951, 0.6335], ["O", 0.7758, 0.0193, 0.4888], ["Zn", 0.3626, 0.2277, 0.6443], ["Zn", 0.7269, 0.2506, 0.7701], ["O", 0.272, 0.4128, 0.7552], ["Zn", 0.1687, 0.3029, 0.7864], ["O", 0.316, 0.7059, 0.7542], ["Zn", 0.2218, 0.7185, 0.5806], ["Zn", 0.4025, 0.7299, 0.9153], ["O", 0.9936, 0.8431, 0.4828], ["N", 0.6065, 0.6998, 0.8023], ["O", 0.227, 0.7675, 0.9032], ["Zn", 0.9595, 0.6594, 0.7106], ["Zn", 0.7108, 0.5351, 0.6305], ["O", 0.8606, 0.8779, 0.766], ["Zn", 0.1553, 0.6154, 0.6529], ["Zn", 0.5038, 0.9583, 0.9521], ["O", 0.3866, 0.382, 0.4058], ["O", 0.0538, 0.5594, 0.8982], ["Zn", 0.2038, 0.1185, 0.722], ["Zn", 0.482, 0.788, 0.54], ["Zn", 0.0112, 0.9271, 0.6868], ["O", 0.5395, 0.56, 0.4302], ["Zn", 0.4017, 0.3365, 0.4997], ["O", 0.0383, 0.2072, 0.4917], ["O", 0.0918, 0.2693, 0.5837], ["Zn", 0.7921, 0.2855, 0.6031], ["O", 0.2906, 0.6164, 0.8274], ["O", 0.095, 0.9465, 0.8063], ["O", 0.7728, 0.6801, 0.7132], ["Zn", 0.4293, 0.4505, 0.6589], ["O", 0.2584, 0.4352, 0.4965], ["O", 0.2791, 0.5244, 0.6813], ["O", 0.732, 0.4155, 0.674], ["Zn", 0.6461, 0.5837, 0.9186], ["O", 0.85, 0.2385, 0.8811], ["O", 0.0066, 0.3553, 0.7226], ["O", 0.0385, 0.3828, 0.8101], ["N", 0.5253, 0.2108, 0.4999], ["Zn", 0.2124, 0.5743, 0.7764], ["O", 0.2479, 0.8128, 0.4302], ["O", 0.6508, 0.9769, 0.8367], ["Zn", 0.9882, 0.1346, 0.9115], ["Zn", 0.157, 0.6622, 0.8594], ["Zn", 0.1665, 0.0928, 0.4651], ["O", 0.4723, 0.568, 0.9049], ["Zn", 0.7486, 0.7828, 0.6656], ["O", 0.8133, 0.6884, 0.6224], ["Zn", 0.1248, 0.4069, 0.9234], ["Zn", 0.5571, 0.02, 0.784], ["O", 0.5087, 0.4168, 0.8276], ["O", 0.6094, 0.9231, 0.739], ["O", 0.0297, 0.0587, 0.726], ["O", 0.5381, 0.5567, 0.6301], ["Zn", 0.8142, 0.5496, 0.5384], ["O", 0.5283, 0.4991, 0.7385], ["O", 0.0851, 0.0126, 0.6413], ["O", 0.7085, 0.9451, 0.9567], ["N", 0.464, 0.7152, 0.49], ["O", 0.8146, 0.4611, 0.5902], ["Zn", 0.2585, 0.2002, 0.881], ["Zn", 0.8302, 0.864, 0.9266], ["Zn", 0.8008, 0.0607, 0.5414], ["Zn", 0.382, 0.4939, 0.8568], ["Zn", 0.4771, 0.9839, 0.8547], ["N", 0.1236, 0.5748, 0.5929], ["N", 0.6323, 0.1114, 0.4098], ["Zn", 0.9067, 0.1203, 0.4633], ["Zn", 0.9085, 0.6499, 0.8862], ["N", 0.0068, 0.2797, 0.9458], ["Zn", 0.4701, 0.9002, 0.709], ["Zn", 0.12, 0.6805, 0.9374], ["Zn", 0.8514, 0.352, 0.9288], ["Zn", 0.5578, 0.0187, 0.6096], ["O", 0.2288, 0.2364, 0.4364], ["Zn", 0.4672, 0.2539, 0.8209], ["Zn", 0.8562, 0.4131, 0.4657], ["O", 0.5502, 0.2019, 0.7737], ["O", 0.4737, 0.2934, 0.6855], ["O", 0.0021, 0.7504, 0.8476], ["Zn", 0.9504, 0.579, 0.61], ["Zn", 0.6329, 0.1216, 0.4655], ["Zn", 0.4012, 0.421, 0.9329], ["O", 0.7638, 0.726, 0.5332], ["Zn", 0.0845, 0.7242, 0.4549], ["Zn", 0.1238, 0.3555, 0.4678], ["O", 0.9928, 0.5465, 0.6664], ["Zn", 0.6058, 0.5221, 0.7951], ["O", 0.7499, 0.7236, 0.8922], ["O", 0.0315, 0.6221, 0.763], ["Zn", 0.3144, 0.9764, 0.5768], ["O", 0.8528, 0.9696, 0.5862], ["O", 0.3778, 0.1326, 0.8467], ["O", 0.3032, 0.9708, 0.7067], ["Zn", 0.752, 0.8035, 0.5832], ["Zn", 0.9619, 0.032, 0.7791], ["O", 0.9011, 0.9869, 0.89], ["Zn", 0.2545, 0.9922, 0.6541], ["O", 0.3817, 0.0624, 0.6223], ["O", 0.7633, 0.4306, 0.7702], ["O", 0.6225, 0.854, 0.6238], ["Zn", 0.4528, 0.5098, 0.581], ["O", 0.9645, 0.4558, 0.5172], ["Zn", 0.2621, 0.0167, 0.8036], ["Zn", 0.6477, 0.2491, 0.6782], ["Zn", 0.3253, 0.6007, 0.4917], ["Zn", 0.1243, 0.8649, 0.5177], ["Zn", 0.9254, 0.2875, 0.8355], ["Zn", 0.4285, 0.7412, 0.7981], ["O", 0.174, 0.6833, 0.5055], ["Zn", 0.1922, 0.4078, 0.5945], ["Zn", 0.2594, 0.9441, 0.9135], ["O", 0.9962, 0.4359, 0.4337], ["O", 0.5898, 0.1059, 0.988], ["O", 0.2809, 0.9955, 0.4948], ["Zn", 0.4326, 0.0733, 0.5143], ["Zn", 0.9094, 0.397, 0.6745], ["Zn", 0.7703, 0.991, 0.7264], ["O", 0.3579, 0.375, 0.6095], ["O", 0.4641, 0.2852, 0.9586], ["O", 0.7221, 0.4646, 0.4962], ["Zn", 0.487, 0.733, 0.6306], ["O", 0.1302, 0.1214, 0.9881], ["O", 0.4623, 0.786, 0.9658], ["O", 0.8905, 0.8799, 0.4005], ["O", 0.5076, 0.4522, 0.5327], ["N", 0.12, 0.6309, 0.4085], ["O", 0.6655, 0.158, 0.6266], ["O", 0.4006, 0.6936, 0.5809], ["O", 0.9617, 0.7892, 0.9571], ["O", 0.4969, 0.914, 0.4301], ["O", 0.8345, 0.9366, 0.6763], ["Zn", 0.4096, 0.609, 0.7163], ["N", 0.1708, 0.8849, 0.5701], ["Zn", 0.6736, 0.7909, 0.8447], ["O", 0.1482, 0.0631, 0.889], ["O", 0.7987, 0.2356, 0.5484], ["Zn", 0.5599, 0.7422, 0.441], ["Zn", 0.575, 0.5629, 0.4915], ["Zn", 0.2427, 0.7993, 0.7142], ["O", 0.4118, 0.922, 0.8034], ["Zn", 0.9315, 0.1962, 0.7098], ["O", 0.0339, 0.0523, 0.4283], ["O", 0.6193, 0.6259, 0.9876], ["Zn", 0.9428, 0.4588, 0.7679], ["O", 0.2546, 0.4728, 0.9595], ["Zn", 0.1809, 0.3896, 0.7052], ["Zn", 0.0255, 0.9423, 0.5928], ["O", 0.4168, 0.7572, 0.6814], ["O", 0.7562, 0.1706, 0.7188], ["Zn", 0.9913, 0.777, 0.7915], ["Zn", 0.4437, 0.3344, 0.742], ["Zn", 0.3652, 0.8635, 0.4669], ["O", 0.2043, 0.2301, 0.6751], ["N", 0.7572, 0.4809, 0.9473], ["O", 0.8003, 0.256, 0.4384], ["Zn", 0.6485, 0.3194, 0.5246], ["N", 0.1137, 0.6366, 0.9903], ["O", 0.3178, 0.9934, 0.9639], ["Zn", 0.0412, 0.9289, 0.8596], ["O", 0.2533, 0.1623, 0.7726]]}, "definitions": "The barrier for holes is the channel's valence edge less the insulator's, and that for electrons is the insulator's conduction edge less the channel's. By our own rule, the glass's valence edge passes over one filled level for every 20 anions, which in oxides usually puts it 0.2 to 0.7 eV under the highest, and with nitrogen can put it further. Its conduction edge passes over up to as many empty levels that are spread over fewer than ten atoms.", "notes_on_the_results": {"why_null": "Most of this design's stacks have no gap, so charge can cross their interfaces and pin the line-up. The mean barriers are left null, as are those of each stack with no gap."}, "run_times": ["r²SCAN and HSE06 on the channel's crystal in our DFT code (8 atoms): 26 s on 16 vCPUs (Intel Xeon).", "melt, quench and vibrations of the glass with PET-MAD, 6 runs (144 atoms): 1,784 to 2,940 s each on 4 vCPUs (AMD EPYC, Intel Xeon).", "r²SCAN relaxation of the glass in our DFT code, 6 runs (144 atoms): 286 to 1,308 s each on 16 vCPUs (AMD EPYC, Intel Xeon).", "levels of the glass in our DFT code, once with HSE06 and twice with dielectric-dependent PBE0, 6 runs (144 atoms): 701 to 1,025 s each on 16 vCPUs (AMD EPYC, Intel Xeon).", "melt and quench of the insulator on the channel with PET-MAD, 10 runs (263 atoms): 603 to 1,566 s each on 16 vCPUs (AMD EPYC, Intel Xeon).", "r²SCAN relaxation of the stack in our DFT code, 10 runs (263 atoms): 178 to 522 s each on 16 vCPUs (AMD EPYC, Intel Xeon)."]}